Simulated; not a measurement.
{"material": "amorphous Hf₂La₂O₇ on GaN", "family": "amorphous insulators on GaN and silicon carbide", "design": {"channel": "GaN", "host": "Hf", "guest": "La", "share": 0.5, "nitrogen": 0}, "what": "one periodic stack of amorphous Hf₂La₂O₇ and GaN(0001), with two interfaces", "formula": "Ga120Hf18La18H18N120O72", "method": "Quenched from the melt with the learned potential PET-MAD, and partly relaxed in r²SCAN with the channel's inner planes held. The barriers use this stack's line-up, HSE06 edges for the channel, and dielectric-dependent PBE0 edges for the vibrating glass. The channel is two mirrored halves, whose backs are capped with hydrogen and face each other across a gap.", "check_against_measurements": {"summary": "Barriers for holes were compared with 18 photoemission values from three groups, mostly of simple oxides on GaN. A change of insulator within one group's values was 0.63 eV off, against 1.03 eV for predicting no change, but among the metal oxides alone it was hardly better than predicting no change. Barriers for electrons failed the same check (1.6 eV off, no better than no change), and oxynitrides, the interface's own dipole and the other properties are unchecked.", "properties": {"barrier for holes": {"bar": "missed, with an error in a change of 0.63 eV, where 0.5 was allowed and predicting no change gives 1.03", "least_change_taken_as_resolved": "0.65 eV"}}, "failed": {"barrier for electrons": "an error in a change of 1.63 eV, against a bar of 0.50 and 1.60 for predicting no change"}}, "known_limit": "Against 12 measured cases on GaN and SiC, ten of this method's conduction edges were within about 0.8 eV, as often high as low. MgO's was about 3 eV too low, and that of an oxide of Al and Ti 1.5 eV too high. So a change in the barrier for electrons between insulators was no better than predicting none.", "caveats": ["By our own rule, a cell is partly crystallised if its cations' strongest Bragg peak is over half a perfect crystal's. Glassy ones have 0.15 to 0.4 of it, and some lie between.", "The hybrid's gaps of these glasses can miss those of real films by about 2 eV either way. Silica's is 9.9 eV against a measured 8.9 (Afanas'ev and Stesmans, 2000), and MgO's barriers on GaN are 2.3 eV for holes and 0.1 for electrons, against a measured 1.2 and 2.8 (Supardan and colleagues, 2019)."], "against_photoemission": "This very pair wasn't compared. In the check's HfO₂ on GaN, the barrier for holes is 0.31 eV above the median of 2 series of measurements (whose values span 1.3 eV). In the check's La₂O₃ on GaN, the barrier for holes is 0.97 eV below one group's measured value. This design may miss by another amount.", "quench_ps": 13.8, "partly_crystallised": false, "strongest_bragg_peak_of_the_cations": 0.483, "barriers_ev": {"electrons": 1.431, "holes": 1.18}, "r2scan_gap_at_one_k_point_ev": 2.342, "largest_force_left_ev_angstrom": 0.368, "structure_from_learned_potential": {"lattice_angstrom": [[9.567, 5.524, 0.0], [-9.567, 5.524, 0.0], [0.0, 0.0, 46.043]], "sites_fractional": [["Ga", 0.9961, 0.5036, 0.6101], ["Ga", 0.1677, 0.8335, 0.6089], ["Ga", 0.0003, 0.0044, 0.6114], ["Ga", 0.1628, 0.3302, 0.6019], ["Ga", 0.3279, 0.6645, 0.6125], ["Ga", 0.3344, 0.1652, 0.6081], ["Ga", 0.4952, 0.4991, 0.6091], ["Ga", 0.6793, 0.8273, 0.6089], ["Ga", 0.5061, 0.0019, 0.6121], ["Ga", 0.6672, 0.3378, 0.6096], ["Ga", 0.8276, 0.6788, 0.6077], ["Ga", 0.8321, 0.1645, 0.6101], ["N", 0.1667, 0.6667, 0.5955], ["N", 0.3372, 0.9985, 0.5957], ["N", 0.169, 0.1668, 0.5941], ["N", 0.3295, 0.5006, 0.5958], ["N", 0.5044, 0.8301, 0.5995], ["N", 0.4984, 0.3344, 0.5954], ["N", 0.6549, 0.6568, 0.5923], ["N", 0.835, 0.0007, 0.5952], ["N", 0.6671, 0.1695, 0.596], ["N", 0.8314, 0.5082, 0.596], ["N", 0.0036, 0.8394, 0.5961], ["N", 0.9973, 0.3353, 0.5958], ["Ga", 0.1669, 0.6666, 0.5533], ["Ga", 0.3344, 0.9995, 0.5532], ["Ga", 0.1668, 0.1648, 0.5518], ["Ga", 0.3349, 0.5022, 0.5525], ["Ga", 0.5007, 0.833, 0.5546], ["Ga", 0.5003, 0.3339, 0.553], ["Ga", 0.6653, 0.6654, 0.5513], ["Ga", 0.8339, 0.0002, 0.5531], ["Ga", 0.6661, 0.1666, 0.5536], ["Ga", 0.8327, 0.501, 0.5533], ["Ga", 0.001, 0.8346, 0.5532], ["Ga", 0.9976, 0.3335, 0.5525], ["N", 0.0, 0.5, 0.5391], ["N", 0.1667, 0.8333, 0.5391], ["N", 0.0, 0.0, 0.5391], ["N", 0.1667, 0.3333, 0.5391], ["N", 0.3333, 0.6667, 0.5391], ["N", 0.3333, 0.1667, 0.5391], ["N", 0.5, 0.5, 0.5391], ["N", 0.6667, 0.8333, 0.5391], ["N", 0.5, 0.0, 0.5391], ["N", 0.6667, 0.3333, 0.5391], ["N", 0.8333, 0.6667, 0.5391], ["N", 0.8333, 0.1667, 0.5391], ["Ga", 0.0, 0.5, 0.4966], ["Ga", 0.1667, 0.8333, 0.4966], ["Ga", 0.0, 0.0, 0.4966], ["Ga", 0.1667, 0.3333, 0.4966], ["Ga", 0.3333, 0.6667, 0.4966], ["Ga", 0.3333, 0.1667, 0.4966], ["Ga", 0.5, 0.5, 0.4966], ["Ga", 0.6667, 0.8333, 0.4966], ["Ga", 0.5, 0.0, 0.4966], ["Ga", 0.6667, 0.3333, 0.4966], ["Ga", 0.8333, 0.6667, 0.4966], ["Ga", 0.8333, 0.1667, 0.4966], ["N", 0.1667, 0.6667, 0.4827], ["N", 0.3333, 1.0, 0.4827], ["N", 0.1667, 0.1667, 0.4827], ["N", 0.3333, 0.5, 0.4827], ["N", 0.5, 0.8333, 0.4827], ["N", 0.5, 0.3333, 0.4827], ["N", 0.6667, 0.6667, 0.4827], ["N", 0.8333, 1.0, 0.4827], ["N", 0.6667, 0.1667, 0.4827], ["N", 0.8333, 0.5, 0.4827], ["N", 0.0, 0.8333, 0.4827], ["N", 1.0, 0.3333, 0.4827], ["Ga", 0.1667, 0.6667, 0.4402], ["Ga", 0.3333, 1.0, 0.4402], ["Ga", 0.1667, 0.1667, 0.4402], ["Ga", 0.3333, 0.5, 0.4402], ["Ga", 0.5, 0.8333, 0.4402], ["Ga", 0.5, 0.3333, 0.4402], ["Ga", 0.6667, 0.6667, 0.4402], ["Ga", 0.8333, 1.0, 0.4402], ["Ga", 0.6667, 0.1667, 0.4402], ["Ga", 0.8333, 0.5, 0.4402], ["Ga", 0.0, 0.8333, 0.4402], ["Ga", 1.0, 0.3333, 0.4402], ["N", 0.0, 0.5, 0.4263], ["N", 0.1667, 0.8333, 0.4263], ["N", 0.0, 0.0, 0.4263], ["N", 0.1667, 0.3333, 0.4263], ["N", 0.3333, 0.6667, 0.4263], ["N", 0.3333, 0.1667, 0.4263], ["N", 0.5, 0.5, 0.4263], ["N", 0.6667, 0.8333, 0.4263], ["N", 0.5, 0.0, 0.4263], ["N", 0.6667, 0.3333, 0.4263], ["N", 0.8333, 0.6667, 0.4263], ["N", 0.8333, 0.1667, 0.4263], ["Ga", 0.0, 0.5, 0.3837], ["Ga", 0.1667, 0.8333, 0.3837], ["Ga", 0.0, 0.0, 0.3837], ["Ga", 0.1667, 0.3333, 0.3837], ["Ga", 0.3333, 0.6667, 0.3837], ["Ga", 0.3333, 0.1667, 0.3837], ["Ga", 0.5, 0.5, 0.3837], ["Ga", 0.6667, 0.8333, 0.3837], ["Ga", 0.5, 0.0, 0.3837], ["Ga", 0.6667, 0.3333, 0.3837], ["Ga", 0.8333, 0.6667, 0.3837], ["Ga", 0.8333, 0.1667, 0.3837], ["N", 0.1667, 0.6667, 0.3698], ["N", 0.3333, 1.0, 0.3698], ["N", 0.1667, 0.1667, 0.3698], ["N", 0.3333, 0.5, 0.3698], ["N", 0.5, 0.8333, 0.3698], ["N", 0.5, 0.3333, 0.3698], ["N", 0.6667, 0.6667, 0.3698], ["N", 0.8333, 1.0, 0.3698], ["N", 0.6667, 0.1667, 0.3698], ["N", 0.8333, 0.5, 0.3698], ["N", 0.0, 0.8333, 0.3698], ["N", 1.0, 0.3333, 0.3698], ["H", 0.3333, 1.0, 0.3477], ["H", 0.1667, 0.1667, 0.3477], ["H", 0.3333, 0.5, 0.3477], ["H", 0.5, 0.8333, 0.3477], ["H", 0.6667, 0.6667, 0.3477], ["H", 0.6667, 0.1667, 0.3477], ["H", 0.8333, 0.5, 0.3477], ["H", 0.0, 0.8333, 0.3477], ["H", 1.0, 0.3333, 0.3477], ["Ga", 0.0129, 0.5, 0.9981], ["Ga", 0.1607, 0.826, 0.0021], ["Ga", 0.0015, 0.0032, 0.0011], ["Ga", 0.1648, 0.3301, 0.001], ["Ga", 0.344, 0.6791, 0.9997], ["Ga", 0.3334, 0.1638, 0.9985], ["Ga", 0.4995, 0.4947, 0.9978], ["Ga", 0.6749, 0.83, 0.0009], ["Ga", 0.5007, 0.0023, 0.9987], ["Ga", 0.675, 0.3352, 0.9969], ["Ga", 0.8319, 0.661, 0.0099], ["Ga", 0.8296, 0.1598, 0.9979], ["N", 0.1722, 0.6668, 0.0145], ["N", 0.3307, 0.9963, 0.0134], ["N", 0.1708, 0.1659, 0.0145], ["N", 0.3351, 0.5024, 0.0124], ["N", 0.5121, 0.8417, 0.0141], ["N", 0.5032, 0.3298, 0.012], ["N", 0.6625, 0.6581, 0.0152], ["N", 0.8356, 0.9998, 0.0147], ["N", 0.6667, 0.1677, 0.0128], ["N", 0.8422, 0.4985, 0.0136], ["N", 0.997, 0.8327, 0.0151], ["N", 0.9965, 0.3271, 0.0137], ["Ga", 0.1673, 0.6658, 0.0565], ["Ga", 0.3341, 0.0005, 0.056], ["Ga", 0.168, 0.1671, 0.0566], ["Ga", 0.3337, 0.5006, 0.0555], ["Ga", 0.5014, 0.8351, 0.0563], ["Ga", 0.5007, 0.3328, 0.0551], ["Ga", 0.6634, 0.6655, 0.0577], ["Ga", 0.8336, 0.001, 0.0565], ["Ga", 0.6668, 0.1665, 0.0554], ["Ga", 0.8343, 0.4962, 0.0569], ["Ga", 0.0017, 0.8356, 0.0579], ["Ga", 0.9989, 0.3318, 0.0559], ["N", 0.0, 0.5, 0.0703], ["N", 0.1667, 0.8333, 0.0703], ["N", 0.0, 0.0, 0.0703], ["N", 0.1667, 0.3333, 0.0703], ["N", 0.3333, 0.6667, 0.0703], ["N", 0.3333, 0.1667, 0.0703], ["N", 0.5, 0.5, 0.0703], ["N", 0.6667, 0.8333, 0.0703], ["N", 0.5, 0.0, 0.0703], ["N", 0.6667, 0.3333, 0.0703], ["N", 0.8333, 0.6667, 0.0703], ["N", 0.8333, 0.1667, 0.0703], ["Ga", 0.0, 0.5, 0.1128], ["Ga", 0.1667, 0.8333, 0.1128], ["Ga", 0.0, 0.0, 0.1128], ["Ga", 0.1667, 0.3333, 0.1128], ["Ga", 0.3333, 0.6667, 0.1128], ["Ga", 0.3333, 0.1667, 0.1128], ["Ga", 0.5, 0.5, 0.1128], ["Ga", 0.6667, 0.8333, 0.1128], ["Ga", 0.5, 0.0, 0.1128], ["Ga", 0.6667, 0.3333, 0.1128], ["Ga", 0.8333, 0.6667, 0.1128], ["Ga", 0.8333, 0.1667, 0.1128], ["N", 0.1667, 0.6667, 0.1267], ["N", 0.3333, 1.0, 0.1267], ["N", 0.1667, 0.1667, 0.1267], ["N", 0.3333, 0.5, 0.1267], ["N", 0.5, 0.8333, 0.1267], ["N", 0.5, 0.3333, 0.1267], ["N", 0.6667, 0.6667, 0.1267], ["N", 0.8333, 1.0, 0.1267], ["N", 0.6667, 0.1667, 0.1267], ["N", 0.8333, 0.5, 0.1267], ["N", 0.0, 0.8333, 0.1267], ["N", 1.0, 0.3333, 0.1267], ["Ga", 0.1667, 0.6667, 0.1692], ["Ga", 0.3333, 1.0, 0.1692], ["Ga", 0.1667, 0.1667, 0.1692], ["Ga", 0.3333, 0.5, 0.1692], ["Ga", 0.5, 0.8333, 0.1692], ["Ga", 0.5, 0.3333, 0.1692], ["Ga", 0.6667, 0.6667, 0.1692], ["Ga", 0.8333, 1.0, 0.1692], ["Ga", 0.6667, 0.1667, 0.1692], ["Ga", 0.8333, 0.5, 0.1692], ["Ga", 0.0, 0.8333, 0.1692], ["Ga", 1.0, 0.3333, 0.1692], ["N", 0.0, 0.5, 0.1831], ["N", 0.1667, 0.8333, 0.1831], ["N", 0.0, 0.0, 0.1831], ["N", 0.1667, 0.3333, 0.1831], ["N", 0.3333, 0.6667, 0.1831], ["N", 0.3333, 0.1667, 0.1831], ["N", 0.5, 0.5, 0.1831], ["N", 0.6667, 0.8333, 0.1831], ["N", 0.5, 0.0, 0.1831], ["N", 0.6667, 0.3333, 0.1831], ["N", 0.8333, 0.6667, 0.1831], ["N", 0.8333, 0.1667, 0.1831], ["Ga", 0.0, 0.5, 0.2256], ["Ga", 0.1667, 0.8333, 0.2256], ["Ga", 0.0, 0.0, 0.2256], ["Ga", 0.1667, 0.3333, 0.2256], ["Ga", 0.3333, 0.6667, 0.2256], ["Ga", 0.3333, 0.1667, 0.2256], ["Ga", 0.5, 0.5, 0.2256], ["Ga", 0.6667, 0.8333, 0.2256], ["Ga", 0.5, 0.0, 0.2256], ["Ga", 0.6667, 0.3333, 0.2256], ["Ga", 0.8333, 0.6667, 0.2256], ["Ga", 0.8333, 0.1667, 0.2256], ["N", 0.1667, 0.6667, 0.2395], ["N", 0.3333, 1.0, 0.2395], ["N", 0.1667, 0.1667, 0.2395], ["N", 0.3333, 0.5, 0.2395], ["N", 0.5, 0.8333, 0.2395], ["N", 0.5, 0.3333, 0.2395], ["N", 0.6667, 0.6667, 0.2395], ["N", 0.8333, 1.0, 0.2395], ["N", 0.6667, 0.1667, 0.2395], ["N", 0.8333, 0.5, 0.2395], ["N", 0.0, 0.8333, 0.2395], ["N", 1.0, 0.3333, 0.2395], ["H", 0.3333, 1.0, 0.2617], ["H", 0.1667, 0.1667, 0.2617], ["H", 0.3333, 0.5, 0.2617], ["H", 0.5, 0.8333, 0.2617], ["H", 0.6667, 0.6667, 0.2617], ["H", 0.6667, 0.1667, 0.2617], ["H", 0.8333, 0.5, 0.2617], ["H", 0.0, 0.8333, 0.2617], ["H", 1.0, 0.3333, 0.2617], ["O", 0.6931, 0.3255, 0.8346], ["Hf", 0.5846, 0.8869, 0.8311], ["Hf", 0.5296, 0.6174, 0.8716], ["O", 0.008, 0.0034, 0.9612], ["O", 0.4192, 0.42, 0.8515], ["O", 0.7887, 0.7835, 0.6376], ["O", 0.8425, 0.3416, 0.727], ["O", 0.9965, 0.5271, 0.8919], ["La", 0.475, 0.8395, 0.7272], ["La", 0.9087, 0.006, 0.8637], ["O", 0.1884, 0.4646, 0.7749], ["O", 0.1648, 0.3094, 0.9613], ["O", 0.3481, 0.1648, 0.6482], ["O", 0.6777, 0.0267, 0.8644], ["La", 0.9012, 0.3373, 0.9295], ["La", 0.8863, 0.801, 0.9352], ["O", 0.3165, 0.3032, 0.9106], ["Hf", 0.3525, 0.5416, 0.6836], ["O", 0.9517, 0.9246, 0.8109], ["O", 0.0075, 0.8088, 0.8643], ["O", 0.3039, 0.3305, 0.6894], ["Hf", 0.6111, 0.1686, 0.8619], ["O", 0.0617, 0.6149, 0.8252], ["O", 0.1437, 0.9863, 0.9147], ["Hf", 0.3523, 0.9858, 0.7981], ["O", 0.0925, 0.2922, 0.8383], ["O", 0.4975, 0.4854, 0.958], ["O", 0.7149, 0.9367, 0.7971], ["O", 0.1825, 0.8344, 0.6494], ["O", 0.0526, 0.495, 0.96], ["Hf", 0.4219, 0.5826, 0.7684], ["O", 0.292, 0.868, 0.9014], ["La", 0.7349, 0.7272, 0.6845], ["O", 0.3649, 0.7408, 0.7767], ["O", 0.5321, 0.731, 0.6865], ["O", 0.1631, 0.1115, 0.8587], ["O", 0.5356, 0.0412, 0.8186], ["Hf", 0.222, 0.3184, 0.8707], ["O", 0.831, 0.1592, 0.6489], ["O", 0.0287, 0.5655, 0.7553], ["O", 0.1275, 0.811, 0.9624], ["O", 0.8296, 0.9168, 0.9071], ["Hf", 0.3395, 0.0005, 0.6729], ["Hf", 0.226, 0.9862, 0.8742], ["O", 0.7148, 0.812, 0.9626], ["Hf", 0.1593, 0.6259, 0.7876], ["O", 0.9797, 0.5155, 0.649], ["Hf", 0.2856, 0.9471, 0.9405], ["La", 0.1424, 0.2277, 0.795], ["O", 0.6874, 0.0434, 0.7281], ["O", 0.5187, 0.7089, 0.907], ["O", 0.0494, 0.2147, 0.9015], ["La", 0.2103, 0.667, 0.8693], ["La", 0.796, 0.5238, 0.7383], ["O", 0.6253, 0.3372, 0.7662], ["Hf", 0.1035, 0.1315, 0.6868], ["Hf", 0.1137, 0.6501, 0.6761], ["O", 0.0157, 0.2206, 0.7117], ["La", 0.3832, 0.214, 0.7415], ["O", 0.2198, 0.0484, 0.7011], ["Hf", 0.7493, 0.7666, 0.7924], ["Hf", 0.0382, 0.3871, 0.7361], ["O", 0.3169, 0.1412, 0.9571], ["La", 0.5396, 0.3435, 0.9256], ["La", 0.6218, 0.9133, 0.9341], ["O", 0.4941, 0.1829, 0.6972], ["O", 0.1584, 0.8228, 0.7841], ["O", 0.375, 0.5691, 0.727], ["O", 0.4868, 0.5053, 0.6501], ["O", 0.4059, 0.7235, 0.84], ["O", 0.6559, 0.348, 0.6495], ["O", 0.7103, 0.2979, 0.8942], ["O", 0.4385, 0.0303, 0.7581], ["O", 0.2425, 0.8958, 0.837], ["La", 0.5387, 0.3895, 0.811], ["O", 0.2816, 0.6233, 0.6518], ["O", 0.2906, 0.518, 0.8842], ["La", 0.3242, 0.5286, 0.9369], ["O", 0.9387, 0.94, 0.7031], ["O", 0.6184, 0.7474, 0.7543], ["O", 0.3424, 0.1537, 0.7999], ["O", 0.3778, 0.3809, 0.7726], ["La", 0.6982, 0.1732, 0.7701], ["La", 0.8311, 0.526, 0.8649], ["O", 0.1498, 0.5147, 0.7005], ["O", 0.3914, 0.7241, 0.9613], ["O", 0.6552, 0.5529, 0.8905], ["O", 0.4751, 0.005, 0.958], ["O", 0.5065, 0.0122, 0.6526], ["O", 0.8193, 0.6413, 0.8151], ["O", 0.8656, 0.7611, 0.758], ["O", 0.9412, 0.2271, 0.7683], ["O", 0.0484, 0.0805, 0.6475], ["O", 0.5583, 0.6068, 0.8021], ["Hf", 0.143, 0.1617, 0.9337], ["O", 0.7107, 0.3649, 0.9577], ["La", 0.8767, 0.0125, 0.7437], ["La", 0.0927, 0.861, 0.7335], ["La", 0.7288, 0.2058, 0.6818], ["O", 0.6808, 0.7843, 0.8486], ["O", 0.1287, 0.0866, 0.7537], ["O", 0.6223, 0.4856, 0.7027], ["O", 0.9694, 0.6701, 0.7007], ["Hf", 0.0221, 0.7932, 0.8208], ["Hf", 0.4991, 0.3446, 0.6719], ["O", 0.4305, 0.1356, 0.8766], ["O", 0.7999, 0.1329, 0.9585], ["O", 0.2802, 0.8352, 0.702]]}, "structure_after_r2scan": {"lattice_angstrom": [[9.567, 5.524, 0.0], [-9.567, 5.524, 0.0], [0.0, 0.0, 46.043]], "sites_fractional": [["Ga", 0.9947, 0.505, 0.61], ["Ga", 0.1669, 0.8342, 0.6093], ["Ga", 0.9987, 0.0054, 0.6117], ["Ga", 0.1617, 0.3291, 0.6034], ["Ga", 0.3257, 0.6617, 0.6141], ["Ga", 0.3333, 0.1657, 0.6085], ["Ga", 0.4978, 0.5004, 0.6092], ["Ga", 0.6783, 0.8283, 0.6089], ["Ga", 0.5032, 0.0016, 0.6127], ["Ga", 0.6654, 0.3371, 0.6105], ["Ga", 0.8267, 0.6791, 0.6081], ["Ga", 0.8301, 0.1647, 0.611], ["N", 0.167, 0.6674, 0.596], ["N", 0.336, 0.999, 0.5958], ["N", 0.1682, 0.1666, 0.5941], ["N", 0.3292, 0.4998, 0.5965], ["N", 0.5022, 0.8294, 0.6001], ["N", 0.498, 0.334, 0.5954], ["N", 0.6564, 0.6591, 0.5921], ["N", 0.834, 0.0021, 0.5953], ["N", 0.6652, 0.169, 0.5964], ["N", 0.8287, 0.5075, 0.596], ["N", 0.0022, 0.8398, 0.5963], ["N", 0.9965, 0.3356, 0.5964], ["Ga", 0.1673, 0.6669, 0.5537], ["Ga", 0.3344, 0.9997, 0.5535], ["Ga", 0.167, 0.1652, 0.5521], ["Ga", 0.3345, 0.502, 0.5532], ["Ga", 0.5001, 0.8328, 0.5551], ["Ga", 0.5003, 0.3338, 0.5533], ["Ga", 0.6653, 0.6655, 0.5513], ["Ga", 0.8339, 0.0006, 0.5533], ["Ga", 0.6658, 0.1667, 0.554], ["Ga", 0.832, 0.5009, 0.5535], ["Ga", 0.0009, 0.8348, 0.5535], ["Ga", 0.9977, 0.3335, 0.553], ["N", 0.0, 0.5, 0.5391], ["N", 0.1667, 0.8333, 0.5391], ["N", 0.0, 0.0, 0.5391], ["N", 0.1667, 0.3333, 0.5391], ["N", 0.3333, 0.6667, 0.5391], ["N", 0.3333, 0.1667, 0.5391], ["N", 0.5, 0.5, 0.5391], ["N", 0.6667, 0.8333, 0.5391], ["N", 0.5, 0.0, 0.5391], ["N", 0.6667, 0.3333, 0.5391], ["N", 0.8333, 0.6667, 0.5391], ["N", 0.8333, 0.1667, 0.5391], ["Ga", 0.0, 0.5, 0.4966], ["Ga", 0.1667, 0.8333, 0.4966], ["Ga", 0.0, 0.0, 0.4966], ["Ga", 0.1667, 0.3333, 0.4966], ["Ga", 0.3333, 0.6667, 0.4966], ["Ga", 0.3333, 0.1667, 0.4966], ["Ga", 0.5, 0.5, 0.4966], ["Ga", 0.6667, 0.8333, 0.4966], ["Ga", 0.5, 0.0, 0.4966], ["Ga", 0.6667, 0.3333, 0.4966], ["Ga", 0.8333, 0.6667, 0.4966], ["Ga", 0.8333, 0.1667, 0.4966], ["N", 0.1667, 0.6667, 0.4827], ["N", 0.3333, 1.0, 0.4827], ["N", 0.1667, 0.1667, 0.4827], ["N", 0.3333, 0.5, 0.4827], ["N", 0.5, 0.8333, 0.4827], ["N", 0.5, 0.3333, 0.4827], ["N", 0.6667, 0.6667, 0.4827], ["N", 0.8333, 1.0, 0.4827], ["N", 0.6667, 0.1667, 0.4827], ["N", 0.8333, 0.5, 0.4827], ["N", 0.0, 0.8333, 0.4827], ["N", 1.0, 0.3333, 0.4827], ["Ga", 0.1667, 0.6667, 0.4402], ["Ga", 0.3333, 1.0, 0.4402], ["Ga", 0.1667, 0.1667, 0.4402], ["Ga", 0.3333, 0.5, 0.4402], ["Ga", 0.5, 0.8333, 0.4402], ["Ga", 0.5, 0.3333, 0.4402], ["Ga", 0.6667, 0.6667, 0.4402], ["Ga", 0.8333, 1.0, 0.4402], ["Ga", 0.6667, 0.1667, 0.4402], ["Ga", 0.8333, 0.5, 0.4402], ["Ga", 0.0, 0.8333, 0.4402], ["Ga", 1.0, 0.3333, 0.4402], ["N", 0.0, 0.5, 0.4263], ["N", 0.1667, 0.8333, 0.4263], ["N", 0.0, 0.0, 0.4263], ["N", 0.1667, 0.3333, 0.4263], ["N", 0.3333, 0.6667, 0.4263], ["N", 0.3333, 0.1667, 0.4263], ["N", 0.5, 0.5, 0.4263], ["N", 0.6667, 0.8333, 0.4263], ["N", 0.5, 0.0, 0.4263], ["N", 0.6667, 0.3333, 0.4263], ["N", 0.8333, 0.6667, 0.4263], ["N", 0.8333, 0.1667, 0.4263], ["Ga", 0.0, 0.5, 0.3837], ["Ga", 0.1667, 0.8333, 0.3837], ["Ga", 0.0, 0.0, 0.3837], ["Ga", 0.1667, 0.3333, 0.3837], ["Ga", 0.3333, 0.6667, 0.3837], ["Ga", 0.3333, 0.1667, 0.3837], ["Ga", 0.5, 0.5, 0.3837], ["Ga", 0.6667, 0.8333, 0.3837], ["Ga", 0.5, 0.0, 0.3837], ["Ga", 0.6667, 0.3333, 0.3837], ["Ga", 0.8333, 0.6667, 0.3837], ["Ga", 0.8333, 0.1667, 0.3837], ["N", 0.1667, 0.6667, 0.3698], ["N", 0.3333, 1.0, 0.3698], ["N", 0.1667, 0.1667, 0.3698], ["N", 0.3333, 0.5, 0.3698], ["N", 0.5, 0.8333, 0.3698], ["N", 0.5, 0.3333, 0.3698], ["N", 0.6667, 0.6667, 0.3698], ["N", 0.8333, 1.0, 0.3698], ["N", 0.6667, 0.1667, 0.3698], ["N", 0.8333, 0.5, 0.3698], ["N", 0.0, 0.8333, 0.3698], ["N", 1.0, 0.3333, 0.3698], ["H", 0.3333, 1.0, 0.3477], ["H", 0.1667, 0.1667, 0.3477], ["H", 0.3333, 0.5, 0.3477], ["H", 0.5, 0.8333, 0.3477], ["H", 0.6667, 0.6667, 0.3477], ["H", 0.6667, 0.1667, 0.3477], ["H", 0.8333, 0.5, 0.3477], ["H", 0.0, 0.8333, 0.3477], ["H", 1.0, 0.3333, 0.3477], ["Ga", 0.0131, 0.501, 0.9984], ["Ga", 0.1634, 0.8278, 0.0011], ["Ga", 0.0016, 0.0031, 0.0008], ["Ga", 0.1649, 0.331, 0.0012], ["Ga", 0.3461, 0.6801, 0.9994], ["Ga", 0.3354, 0.1663, 0.9982], ["Ga", 0.5, 0.4959, 0.997], ["Ga", 0.6763, 0.8302, 0.0002], ["Ga", 0.5031, 0.0032, 0.9983], ["Ga", 0.6738, 0.3363, 0.9957], ["Ga", 0.8321, 0.6625, 0.0087], ["Ga", 0.8303, 0.1617, 0.9965], ["N", 0.1741, 0.6687, 0.0143], ["N", 0.3326, 0.9983, 0.013], ["N", 0.1717, 0.1664, 0.0142], ["N", 0.336, 0.5031, 0.0124], ["N", 0.5138, 0.8426, 0.0139], ["N", 0.504, 0.3318, 0.0119], ["N", 0.6629, 0.6584, 0.015], ["N", 0.8363, 0.0014, 0.0141], ["N", 0.6681, 0.1698, 0.0123], ["N", 0.8415, 0.4993, 0.013], ["N", 0.9989, 0.833, 0.0146], ["N", 0.9967, 0.3277, 0.0136], ["Ga", 0.1678, 0.6663, 0.0563], ["Ga", 0.3343, 0.0007, 0.0557], ["Ga", 0.1682, 0.1671, 0.0563], ["Ga", 0.334, 0.5009, 0.0554], ["Ga", 0.5019, 0.8355, 0.056], ["Ga", 0.5009, 0.3331, 0.0549], ["Ga", 0.6634, 0.6654, 0.0574], ["Ga", 0.8334, 0.0014, 0.056], ["Ga", 0.667, 0.167, 0.0549], ["Ga", 0.8341, 0.4965, 0.0565], ["Ga", 0.0017, 0.8354, 0.0575], ["Ga", 0.9986, 0.3314, 0.0557], ["N", 0.0, 0.5, 0.0703], ["N", 0.1667, 0.8333, 0.0703], ["N", 0.0, 0.0, 0.0703], ["N", 0.1667, 0.3333, 0.0703], ["N", 0.3333, 0.6667, 0.0703], ["N", 0.3333, 0.1667, 0.0703], ["N", 0.5, 0.5, 0.0703], ["N", 0.6667, 0.8333, 0.0703], ["N", 0.5, 0.0, 0.0703], ["N", 0.6667, 0.3333, 0.0703], ["N", 0.8333, 0.6667, 0.0703], ["N", 0.8333, 0.1667, 0.0703], ["Ga", 0.0, 0.5, 0.1128], ["Ga", 0.1667, 0.8333, 0.1128], ["Ga", 0.0, 0.0, 0.1128], ["Ga", 0.1667, 0.3333, 0.1128], ["Ga", 0.3333, 0.6667, 0.1128], ["Ga", 0.3333, 0.1667, 0.1128], ["Ga", 0.5, 0.5, 0.1128], ["Ga", 0.6667, 0.8333, 0.1128], ["Ga", 0.5, 0.0, 0.1128], ["Ga", 0.6667, 0.3333, 0.1128], ["Ga", 0.8333, 0.6667, 0.1128], ["Ga", 0.8333, 0.1667, 0.1128], ["N", 0.1667, 0.6667, 0.1267], ["N", 0.3333, 1.0, 0.1267], ["N", 0.1667, 0.1667, 0.1267], ["N", 0.3333, 0.5, 0.1267], ["N", 0.5, 0.8333, 0.1267], ["N", 0.5, 0.3333, 0.1267], ["N", 0.6667, 0.6667, 0.1267], ["N", 0.8333, 1.0, 0.1267], ["N", 0.6667, 0.1667, 0.1267], ["N", 0.8333, 0.5, 0.1267], ["N", 0.0, 0.8333, 0.1267], ["N", 1.0, 0.3333, 0.1267], ["Ga", 0.1667, 0.6667, 0.1692], ["Ga", 0.3333, 1.0, 0.1692], ["Ga", 0.1667, 0.1667, 0.1692], ["Ga", 0.3333, 0.5, 0.1692], ["Ga", 0.5, 0.8333, 0.1692], ["Ga", 0.5, 0.3333, 0.1692], ["Ga", 0.6667, 0.6667, 0.1692], ["Ga", 0.8333, 1.0, 0.1692], ["Ga", 0.6667, 0.1667, 0.1692], ["Ga", 0.8333, 0.5, 0.1692], ["Ga", 0.0, 0.8333, 0.1692], ["Ga", 1.0, 0.3333, 0.1692], ["N", 0.0, 0.5, 0.1831], ["N", 0.1667, 0.8333, 0.1831], ["N", 0.0, 0.0, 0.1831], ["N", 0.1667, 0.3333, 0.1831], ["N", 0.3333, 0.6667, 0.1831], ["N", 0.3333, 0.1667, 0.1831], ["N", 0.5, 0.5, 0.1831], ["N", 0.6667, 0.8333, 0.1831], ["N", 0.5, 0.0, 0.1831], ["N", 0.6667, 0.3333, 0.1831], ["N", 0.8333, 0.6667, 0.1831], ["N", 0.8333, 0.1667, 0.1831], ["Ga", 0.0, 0.5, 0.2256], ["Ga", 0.1667, 0.8333, 0.2256], ["Ga", 0.0, 0.0, 0.2256], ["Ga", 0.1667, 0.3333, 0.2256], ["Ga", 0.3333, 0.6667, 0.2256], ["Ga", 0.3333, 0.1667, 0.2256], ["Ga", 0.5, 0.5, 0.2256], ["Ga", 0.6667, 0.8333, 0.2256], ["Ga", 0.5, 0.0, 0.2256], ["Ga", 0.6667, 0.3333, 0.2256], ["Ga", 0.8333, 0.6667, 0.2256], ["Ga", 0.8333, 0.1667, 0.2256], ["N", 0.1667, 0.6667, 0.2395], ["N", 0.3333, 1.0, 0.2395], ["N", 0.1667, 0.1667, 0.2395], ["N", 0.3333, 0.5, 0.2395], ["N", 0.5, 0.8333, 0.2395], ["N", 0.5, 0.3333, 0.2395], ["N", 0.6667, 0.6667, 0.2395], ["N", 0.8333, 1.0, 0.2395], ["N", 0.6667, 0.1667, 0.2395], ["N", 0.8333, 0.5, 0.2395], ["N", 0.0, 0.8333, 0.2395], ["N", 1.0, 0.3333, 0.2395], ["H", 0.3333, 1.0, 0.2617], ["H", 0.1667, 0.1667, 0.2617], ["H", 0.3333, 0.5, 0.2617], ["H", 0.5, 0.8333, 0.2617], ["H", 0.6667, 0.6667, 0.2617], ["H", 0.6667, 0.1667, 0.2617], ["H", 0.8333, 0.5, 0.2617], ["H", 0.0, 0.8333, 0.2617], ["H", 1.0, 0.3333, 0.2617], ["O", 0.6913, 0.326, 0.8318], ["Hf", 0.5699, 0.8939, 0.8299], ["Hf", 0.5163, 0.6234, 0.8637], ["O", 0.0119, 0.0026, 0.9611], ["O", 0.3601, 0.4308, 0.8491], ["O", 0.7872, 0.7871, 0.6381], ["O", 0.828, 0.343, 0.7281], ["O", 0.9766, 0.5797, 0.8978], ["La", 0.4566, 0.8366, 0.7327], ["La", 0.8969, 0.0056, 0.863], ["O", 0.1803, 0.4707, 0.7883], ["O", 0.1623, 0.3102, 0.9617], ["O", 0.3434, 0.1667, 0.6486], ["O", 0.6661, 0.0251, 0.8637], ["La", 0.8986, 0.3508, 0.9283], ["La", 0.904, 0.8026, 0.9328], ["O", 0.3033, 0.3108, 0.9088], ["Hf", 0.3212, 0.5365, 0.6896], ["O", 0.9429, 0.9408, 0.8099], ["O", 0.0044, 0.838, 0.864], ["O", 0.2951, 0.3378, 0.6892], ["Hf", 0.6122, 0.1768, 0.8605], ["O", 0.0486, 0.6234, 0.8295], ["O", 0.1485, 0.9951, 0.9137], ["Hf", 0.3375, 0.974, 0.7973], ["O", 0.0255, 0.2499, 0.8427], ["O", 0.4956, 0.4849, 0.9572], ["O", 0.6972, 0.9436, 0.7951], ["O", 0.1763, 0.8397, 0.6496], ["O", 0.0497, 0.4982, 0.9602], ["Hf", 0.3918, 0.5688, 0.7751], ["O", 0.3139, 0.8997, 0.9], ["La", 0.7175, 0.7198, 0.6843], ["O", 0.3483, 0.7572, 0.7846], ["O", 0.507, 0.7114, 0.6942], ["O", 0.1661, 0.1294, 0.8552], ["O", 0.5246, 0.0472, 0.8182], ["Hf", 0.1798, 0.3169, 0.8723], ["O", 0.8206, 0.1573, 0.6497], ["O", 0.0181, 0.5602, 0.7577], ["O", 0.1387, 0.8187, 0.9611], ["O", 0.8052, 0.8864, 0.906], ["Hf", 0.3332, 0.0034, 0.6743], ["Hf", 0.2286, 0.0083, 0.8724], ["O", 0.7169, 0.808, 0.9623], ["Hf", 0.1396, 0.626, 0.7919], ["O", 0.9741, 0.5277, 0.6482], ["Hf", 0.2966, 0.9603, 0.94], ["La", 0.1204, 0.2151, 0.7989], ["O", 0.6713, 0.0393, 0.7296], ["O", 0.4858, 0.687, 0.9014], ["O", 0.0241, 0.1842, 0.9034], ["La", 0.1992, 0.6826, 0.8739], ["La", 0.7804, 0.5252, 0.7413], ["O", 0.6077, 0.3383, 0.7687], ["Hf", 0.0881, 0.1317, 0.6871], ["Hf", 0.0986, 0.6579, 0.6768], ["O", 0.0028, 0.2261, 0.711], ["La", 0.3724, 0.2163, 0.7429], ["O", 0.2075, 0.0512, 0.7012], ["Hf", 0.7259, 0.7648, 0.7944], ["Hf", 0.022, 0.3886, 0.7365], ["O", 0.3239, 0.1498, 0.9565], ["La", 0.5361, 0.3575, 0.922], ["La", 0.622, 0.899, 0.9322], ["O", 0.4838, 0.1812, 0.698], ["O", 0.136, 0.8236, 0.7845], ["O", 0.3146, 0.5509, 0.7347], ["O", 0.5076, 0.5128, 0.6495], ["O", 0.4069, 0.7229, 0.8452], ["O", 0.6491, 0.3422, 0.6504], ["O", 0.712, 0.3054, 0.8927], ["O", 0.4256, 0.0287, 0.7578], ["O", 0.2368, 0.8994, 0.8377], ["La", 0.502, 0.3652, 0.8157], ["O", 0.2761, 0.6192, 0.6532], ["O", 0.187, 0.4834, 0.8915], ["La", 0.3131, 0.5257, 0.9364], ["O", 0.9244, 0.9426, 0.7024], ["O", 0.5788, 0.7275, 0.7597], ["O", 0.322, 0.141, 0.7993], ["O", 0.359, 0.3744, 0.7755], ["La", 0.6879, 0.1787, 0.7721], ["La", 0.8259, 0.5339, 0.8617], ["O", 0.1244, 0.515, 0.6999], ["O", 0.3969, 0.7235, 0.9611], ["O", 0.6232, 0.5298, 0.8793], ["O", 0.4786, 0.0025, 0.9579], ["O", 0.4964, 0.0106, 0.653], ["O", 0.8189, 0.6565, 0.8147], ["O", 0.8419, 0.7671, 0.7578], ["O", 0.9363, 0.235, 0.7685], ["O", 0.0453, 0.0936, 0.6469], ["O", 0.5413, 0.5942, 0.8076], ["Hf", 0.141, 0.163, 0.9342], ["O", 0.7021, 0.3675, 0.9563], ["La", 0.8657, 0.016, 0.7445], ["La", 0.0754, 0.8649, 0.7337], ["La", 0.7155, 0.1977, 0.6836], ["O", 0.6813, 0.7975, 0.843], ["O", 0.1138, 0.0912, 0.7539], ["O", 0.6112, 0.4816, 0.7048], ["O", 0.9534, 0.6736, 0.7013], ["Hf", 0.0134, 0.8121, 0.821], ["Hf", 0.4941, 0.3472, 0.6723], ["O", 0.4337, 0.1644, 0.8707], ["O", 0.802, 0.1396, 0.957], ["O", 0.2676, 0.8345, 0.7029]]}, "definitions": "The barrier for holes is the channel's valence edge less the insulator's, and that for electrons is the insulator's conduction edge less the channel's. By our own rule, the glass's valence edge passes over one filled level for every 20 anions, which in oxides usually puts it 0.2 to 0.7 eV under the highest, and with nitrogen can put it further. Its conduction edge passes over up to as many empty levels that are spread over fewer than ten atoms.", "run_times": ["r²SCAN and HSE06 on the channel's crystal (4 atoms): 11 s on 16 vCPUs (Intel Xeon).", "melt, quench and vibrations of the glass with PET-MAD, 6 runs (99 atoms): 818 to 2,254 s each on 4 vCPUs (AMD EPYC, Intel Xeon).", "r²SCAN relaxation of the glass in the DFT code, 6 runs (99 atoms): 129 to 934 s each on 16 vCPUs (AMD EPYC, Intel Xeon).", "levels of the glass in the DFT code, once with HSE06 and twice with dielectric-dependent PBE0, 6 runs (99 atoms): 466 to 1,230 s each on 16 vCPUs (AMD EPYC, Intel Xeon).", "melt and quench of the insulator on the channel with PET-MAD, 10 runs (276 atoms): 660 to 1,220 s each on 16 vCPUs (AMD EPYC, Intel Xeon).", "r²SCAN relaxation of the stack in the DFT code, 10 runs (366 atoms): 418 to 2,090 s each on 16 vCPUs (AMD EPYC, Intel Xeon)."]}